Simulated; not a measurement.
{"formula": "InAlF4", "space_group": "C2/m", "property": "band gap", "method": {"name": "HSE06, without phonons or spin–orbit coupling, but for the values that name the coupling", "program": "dft", "known_error": "In our tests on 31 oxides and halides of Zn, Cd, Ga, In, Ge, Sn or Sb, HSE06's gap was nearly always narrower than the measured one, by 0.55 eV on average."}, "notes": ["Coordinates of k are in the reciprocal axes of the conventional cell."], "caution": "The crystal's structure or ground state is in some doubt; see the notes after the results.", "values": {"band_gap_eV": 2.8, "gap_type": "indirect, but nearly direct", "valence_top_at": "zone-boundary point k = (1, 0, 0)", "conduction_bottom_at": "Γ", "least_direct_gap_eV": 2.82, "least_direct_gap_at": "Γ", "band_gap_with_spin_orbit_eV": 2.78}, "structure": {"cell": {"a": 12.509, "b": 5.609, "c": 5.154, "beta": 97.31}, "sites": [["In", "4i", 0.2346, 0, 0.6956], ["Al", "4g", 0, 0.2503, 0], ["F", "4i", 0.0127, 0, 0.2327], ["F", "4i", 0.4836, 0, 0.7671], ["F", "8j", 0.1413, 0.2505, 0.9923]], "relaxed_in": "r²SCAN+rVV10", "starting_structure": "a calculated one from the Alexandria database"}, "ground_state": {"method": "r²SCAN+rVV10", "program": "dft", "energy_above_hull_meV_per_atom": 76, "band_gap_eV": 2.27, "magnetic_order": "none"}, "notes_on_the_results": {"notes": ["The gap with spin–orbit coupling is HSE06's, less the 0.02 eV that the coupling takes from the gap in r²SCAN on this structure.", "The remaining notes are on the crystal's structure and ground state.", "The crystal's relaxation began in space group P-1 with 12 atoms in the primitive cell, and ended within 0.03 Å of the higher symmetry of space group C2/m.", "Another structure of this formula, one built by analogy with a form of TlAlF₄, in space group C2/c, lies 53 meV per atom below the crystal."]}, "run_times": {"this_property": ["HSE06 single point with band energies (12 atoms, 60 k-points, bands at 4 k-points): 16 s on 16 vCPUs (AMD EPYC).", "r²SCAN single point (12 atoms, 60 k-points): 9 s on 4 vCPUs (AMD EPYC).", "r²SCAN single point (12 atoms, 240 k-points): 11 s on 16 vCPUs (Intel Xeon).", "r²SCAN single point with band energies (12 atoms, 60 k-points, bands at 189 k-points): 5 s on 16 vCPUs (AMD EPYC).", "r²SCAN single point with band energies, 2 runs (12 atoms, 60 k-points): 13 s (bands at 35 k-points) and 13 s (bands at 17 k-points) on 4 vCPUs (AMD EPYC).", "r²SCAN+SOC single point with band energies (12 atoms, 60 k-points, with a search for the band edges over many further k-points): 9 s on 16 vCPUs (AMD EPYC).", "Together these used 13 vCPU-minutes.", "Of these, the runs added for a study of the band edges with spin–orbit coupling (methods run: r²SCAN, r²SCAN+SOC) used 9.0 vCPU-minutes.", "A calculation may also rest on runs that weren't added for it."]}}